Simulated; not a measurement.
{"formula": "Sr2Mg3AgSn4", "space_group": "P-4m2", "property": "orbital make-up of the electronic states", "method": {"name": "r²SCAN, with Löwdin's projections of the states", "program": "our DFT code", "known_error": "In our tests on 61 crystals, our DFT code and VASP agreed within 0.05 eV on a centre and 1 point on a share nine times in ten, but another choice of orbitals often changes a share by 10 to 60% of itself, and typically moves a centre by 0.1 eV, or by 0.3 for an early metal's d and 0.7 for a metal's p."}, "notes": ["Our DFT code projects the states on free atoms' orbitals, made orthogonal by Löwdin's method, and our own script averages over energy, so counts and shares are approximate.", "A shell's centre is the mean energy of the middle 80% of its filled states, over all its element's atoms, and its marks are the means around their 10% and 90% points. Its count includes its share of the bonds, so a formally empty shell has one too.", "Energies are from the Fermi level, and states are counted down to −12 eV, or −17 for Sn 5s and Sn 5p. A shell may have gaps between its marks, so its centre is a mean and needn't be a level. Weight in a distant band can pull a mark far out, and the centre too.", "Densities of states are of both spins, and are converged to about 5%, except beside narrow peaks and in dips. Those at the Fermi level are averaged over about 0.1 eV, so beside a steep edge they take in its tail.", "The rest of the states lies in shells that aren't named, such as most elements' outer s, or in no orbital, as between the atoms. Most metals' empty p shells aren't projected on, so their neighbours' counts and shares take in part of that weight.", "The empty d shell of Sr is projected on for the shares, and not for the counts.", "The d shell of Sr is wide enough to take in part of the neighbours' states, so its weight at the Fermi level can be too high.", "These states are calculated without spin–orbit coupling, which would split Sn 5p."], "structure": {"cell": {"a": 4.707, "c": 12.326}, "sites": [["Sr", "2g", 0, 0.5, 0.2375], ["Mg", "1a", 0, 0, 0], ["Mg", "2g", 0, 0.5, 0.6407], ["Ag", "1b", 0.5, 0.5, 0], ["Sn", "1c", 0.5, 0.5, 0.5], ["Sn", "1d", 0, 0, 0.5], ["Sn", "2g", 0, 0.5, 0.8648]], "relaxed_in": "r²SCAN", "starting_structure": "a calculated one from the Alexandria database"}, "values": {"filled_shells": {"Ag 4d": {"electrons_per_atom": 9.8, "centre_eV": -4.65, "lower_mark_eV": -4.9, "upper_mark_eV": -3.9}, "Sn 5s": {"electrons_per_atom": 1.7, "centre_eV": -7.18, "lower_mark_eV": -8.9, "upper_mark_eV": -3.0}, "Sn 5p": {"electrons_per_atom": 3.8, "centre_eV": -2.08, "lower_mark_eV": -4.8, "upper_mark_eV": -0.5}}, "states_at_the_fermi_level_per_eV_per_atom": 0.28, "mean_states_per_eV_per_atom_in_ranges_from_the_fermi_level": {"−1.5 to 0 eV": 0.53, "−0.3 to 0 eV": 0.37, "0 to 0.3 eV": 0.19, "0 to 1.5 eV": 0.21}, "shares_at_the_fermi_level_percent": {"Sn 5p": 65, "Sr 4d": 20, "Sn 5s": 5, "Ag 4d": 3, "the rest": 7}, "states_at_the_fermi_level_per_eV_per_atom_of_its_element": {"Sr 4d": 0.28, "Ag 4d": 0.076, "Sn 5s": 0.032, "Sn 5p": 0.45}}, "ground_state": {"method": "r²SCAN", "program": "our DFT code", "energy_above_hull_meV_per_atom": 57, "magnetic_order": "none"}, "notes_on_the_results": {"notes": ["Within 1.5 eV of the Fermi level the density of states, per eV and atom and averaged over about 0.1 eV, is highest (0.66) at −1.00 eV. Within 1.5 eV of the Fermi level it is lowest (0.11) at +1.00 eV."]}, "run_times": {"this_property": ["Our DFT code, r²SCAN single point with density of states, 2 runs (10 atoms, 192 k-points, 1,176-point k-mesh for the density of states): 37 to 39 s each on 16 vCPUs (AMD EPYC).", "Of these, the runs added for the analysis of the shells (methods run: r²SCAN) used 9.9 vCPU-minutes.", "Of these, the runs added for the analysis of the Fermi level (methods run: r²SCAN) used 10 vCPU-minutes.", "A calculation may also rest on runs that weren't added for it."]}}